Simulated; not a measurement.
{"formula": "CuGeAsTe", "space_group": "R3m", "property": "band gap", "method": {"name": "HSE06, without phonons or spin–orbit coupling, but for the values that name the coupling", "program": "dft", "known_error": "In our tests HSE06 closed several narrow gaps, of up to 0.3 eV, and an optical one of 0.75 eV. A zero can also be false where the real crystal has a lower symmetry."}, "notes": ["The calculation keeps the crystal's symmetry, so it could miss a gap that needs orbitals or charges to order, or atoms to pair."], "values": {"band_gap_eV": 0.0, "band_gap_with_spin_orbit_eV": 0.0}, "structure": {"cell": {"a": 4.093, "c": 20.027}, "sites": [["Cu", "3a", 0, 0, 0], ["Ge", "3a", 0, 0, 0.4977], ["As", "3a", 0, 0, 0.1166], ["Te", "3a", 0, 0, 0.6277]], "relaxed_in": "r²SCAN+rVV10", "starting_structure": "a calculated one from the Alexandria database"}, "ground_state": {"method": "r²SCAN+rVV10", "program": "dft", "energy_above_hull_meV_per_atom": 50, "band_gap_eV": 0.0, "band_gap_with_spin_orbit_eV": 0.0, "magnetic_order": "none"}, "notes_on_the_results": {"notes": ["When HSE06 is made self-consistent with spin–orbit coupling, there is still no gap."]}, "run_times": {"this_property": ["HSE06 single point with band energies (4 atoms, 196 k-points, bands at 6 k-points): 42 s on 16 vCPUs (AMD EPYC).", "HSE06 single point (4 atoms, 196 k-points): 25 s on 16 vCPUs (Intel Xeon).", "r²SCAN+SOC single point with band energies (4 atoms, 256 k-points, with a search for the band edges over many further k-points): 9 s on 16 vCPUs (AMD EPYC).", "HSE06+SOC single point with band energies (4 atoms, 196 k-points, bands at 2 k-points): 3.9 min on 16 vCPUs (AMD EPYC).", "r²SCAN single point, 2 runs (4 atoms): 4 s (108 k-points) and 24 s (2,048 k-points) on 4 vCPUs (AMD EPYC).", "r²SCAN single point with band energies (4 atoms, 500 k-points, bands at 213 k-points): 16 s on 4 vCPUs (AMD EPYC).", "Together these used 85 vCPU-minutes."]}}